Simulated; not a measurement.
{"formula": "Pd9AuZn2", "space_group": "P4/mmm", "property": "Bader charges", "method": {"name": "r²SCAN, with Bader's analysis of the density", "program": "our DFT code", "known_error": "In our tests on over 100 crystals, our DFT code's and VASP's mean charges of an element differed by 0.01 e in the median, and by about 0.3 e at most, in perchlorates, where our DFT code's match a calculation with all the electrons."}, "notes": ["Sites are numbered by element in the order of the structure's list, and are given only where an element's atoms differ by 0.05 e or more.", "A Bader charge is not an oxidation state: in a salt it's usually smaller, and in an alloy it also counts how the atoms share the space.", "Our own script averages the atoms' charges, and gives any maximum of the density on a bond between two like atoms of a non-metal or metalloid to those atoms.", "Electrons between the atoms, as in an electride, count as an atom's unless the density has a maximum there.", "The values leave out spin–orbit coupling."], "values": {"mean_charges_e": {"Pd": -0.11, "Au": -0.16, "Zn": 0.58}, "charges_of_unlike_sites_e": {"Pd1": 0.01, "Pd2": -0.2, "Pd3": -0.16, "Pd4": -0.08}, "mean_basin_volumes_Å3": {"Pd": 15.4, "Au": 17.1, "Zn": 11.1}}, "structure": {"cell": {"a": 3.925, "c": 11.561}, "sites": [["Pd", "1a", 0, 0, 0], ["Pd", "2e", 0, 0.5, 0.5], ["Pd", "2g", 0, 0, 0.3369], ["Pd", "4i", 0, 0.5, 0.1744], ["Au", "1c", 0.5, 0.5, 0], ["Zn", "2h", 0.5, 0.5, 0.3365]], "relaxed_in": "r²SCAN", "starting_structure": "a calculated one from the Alexandria database"}, "ground_state": {"method": "r²SCAN", "program": "our DFT code", "energy_above_hull_meV_per_atom": 18, "magnetic_order": "none"}, "run_times": {"this_property": ["Our DFT code, r²SCAN single point with Bader charges (12 atoms, 486 k-points): 34 s on 4 vCPUs (AMD EPYC)."]}}